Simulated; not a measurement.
{"formula": "CdSiSb2", "space_group": "I-42d", "property": "point defect", "of": {"defect": "In on Cd's site"}, "method": {"name": "r²SCAN+rVV10 supercell at one k-point, searched from several starting structures in PBEsol, corrected for its size, and set against HSE06's band edges", "program": "VASP 6.6.1, with our DFT code for the band edges and the permittivity, and pydefect 0.10.1 for the correction"}, "notes": ["Charges from +1 to −3 were calculated, in a supercell of 48 atoms whose images lie 11.6 Å apart. There, at one mean-value k-point, away from Γ, VASP relaxed 18 defect structures with PBEsol, and then, with r²SCAN+rVV10, the best at each charge that the defect held. A relaxation stops, often at its first step in the second functional, once it is predicted to gain under 4 meV more in the first or 8 meV in the second, and that gain is counted. One that runs out of steps may have up to 50 meV left. The size correction (after Kumagai and Oba) uses a static permittivity of 16.0.", "Only the nearest neighbours are listed, so longer bonds may be left out.", "The remaining notes are on the crystal's structure and ground state.", "Without spin–orbit coupling, a narrow gap in r²SCAN+rVV10 of a compound of Sb, Te, Hg or Tl can be too wide as well as too narrow.", "With spin–orbit coupling a gap in r²SCAN+rVV10 is usually too narrow, so it needn't be nearer the real one than the gap without."], "caution": "Some of these results are doubtful; see the notes after them.", "structure": {"cell": {"a": 6.318, "c": 11.984}, "sites": [["Cd", "4a", 0, 0, 0], ["Si", "4b", 0, 0, 0.5], ["Sb", "8d", 0.2788, 0.25, 0.125]], "relaxed_in": "r²SCAN+rVV10", "starting_structure": "a calculated one from the Alexandria database"}, "values": {"host_band_gap_eV": 0.94, "stable_charges": [1, 0], "transition_levels": [{"charges": "+1/0", "above_valence_band_eV": 0.93, "below_conduction_band_eV": 0.0, "kind": "shallow donor"}], "formation_energy_with_fermi_level_at_valence_band_top_eV": {"+1": 0.01, "0": 0.94, "-1": 2.25}, "formation_energy_with_fermi_level_in_mid_gap_eV": 0.48, "growth_for_these_energies": {"favours_the_defect": "most", "chemical_potentials_from_elements_at_0_K_eV": {"In": -0.4, "Cd": -0.16}, "in_equilibrium_with": ["the phases into which the crystal would decompose, in its place", "solid CdSb from the Materials Project", "solid InSb from the Materials Project"]}}, "ground_state": {"method": "r²SCAN+rVV10", "program": "our DFT code", "energy_above_hull_meV_per_atom": 79, "magnetic_order": "none"}, "notes_on_the_results": {"notes": ["Aligned by the mean electrostatic potential, HSE06's valence-band top lies 0.16 eV below r²SCAN+rVV10's, and its conduction-band bottom 0.14 eV above r²SCAN+rVV10's, whose gap is 0.64 eV with the supercell's settings. These values leave out spin–orbit coupling, which narrows the ground state's gap by 0.14 eV. Unless it is said below, a deep level stays put while those edges move, so its depth changes by that edge's shift.", "The level (+1/0) is shallow: no deeper state of its electron was found by a search that began in PBEsol, and a hydrogen-like model with a calculated band mass of 0.078 free-electron masses binds it by under 0.01 eV. No negative state was found to be stable in the gap (though the crossing (+1/−1) lies only 0.18 eV inside the conduction band).", "At a charge of +1, it has 4 Sb at 2.85 Å, where Cd had 4 Sb at 2.80 Å.", "At a charge of −1 it or the atoms near it can rearrange, but the best such structure that was found misses being stable by 0.37 eV where it comes nearest: it has 4 Sb at 2.86 to 3.47 Å, 1 Cd at 3.11 Å and 2 Si at 3.17 to 3.26 Å, where Cd had 4 Sb at 2.80 Å (of which 1 Sb is now 4.11 Å away), and lies 1.7 Å off the site.", "These energies put the crystal 79 meV per atom above its competing phases of other formulas, so it is taken as level with them, which narrows the chemical potentials' range or fixes them.", "With the Fermi level at the valence-band top, the formation energy is 3.73 eV at a charge of −2 and 4.77 eV at −3. By these runs those charges are never stable, and in a larger cell the defect may not keep them.", "No growth is in equilibrium with so unstable a crystal. Its own atoms' chemical potentials are on average 0.08 eV higher than those that are used, and one element's may be many times that, which would shift the formation energies, but not the levels."], "on_the_method": {"known_error": "Twenty donors' levels were 0.15 eV from measured ones on average, but the seven deeper than 0.1 eV were 0.4 off and the worst 1.4; formation energies were 0.5 eV off for Schottky and Frenkel pairs, nearly all in halides, and a like calculation of neutral oxygen vacancies was 0.8 eV off."}}, "run_times": {"this_property": ["Our DFT code, r²SCAN single point, 2 runs (8 atoms): 6 s (36 k-points) and 9 s (200 k-points) on 4 vCPUs (AMD EPYC).", "Our DFT code, r²SCAN single point with band energies, 2 runs (8 atoms, 5×5×5 k-mesh): 9 s (bands at 3 k-points) and 19 s (bands at 61 k-points) on 4 vCPUs (AMD EPYC).", "Our DFT code, HSE06 single point with band energies (8 atoms, 75 k-points, bands at 2 k-points): 62 s on 16 vCPUs (AMD EPYC).", "Our DFT code, r²SCAN single point with band energies (8 atoms, 75 k-points, bands at 4 k-points): 15 s on 4 vCPUs (Intel Xeon).", "Our DFT code, r²SCAN DFPT Γ-point phonons, permittivity and Born charges with their ground state (8 atoms, 200 k-points, further k-points of its own for the field's response): 1.9 min on 16 vCPUs (Intel Xeon).", "pydefect, finite-size charge corrections, 19 runs: 2 to 3 s each on 4 vCPUs (AMD EPYC), summing to 46 s.", "Its runs, timed or not, include those on the perfect crystal, and any on an element, but not those behind its hull of competing phases."]}}